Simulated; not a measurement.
{"formula": "Sr6YAl(BO3)6", "space_group": "R-3", "property": "point defect", "of": {"defect": "Zr on Y's site"}, "method": {"name": "HSE06 supercell at one k-point, with the atoms held where r²SCAN left them after a search in PBEsol, and corrected for its size", "program": "VASP 6.6.1, with our DFT code for the band gap and the permittivities, and pydefect 0.10.1 for the correction"}, "notes": ["Charges from +1 to −3 were calculated, in a supercell of 128 atoms whose images lie 12.2 Å apart. There, at one mean-value k-point, away from Γ, VASP relaxed 19 defect structures with PBEsol, and then, with r²SCAN, the best at each charge that the defect held. A relaxation stops, often at its first step in the second functional, once it is predicted to gain under 4 meV more in the first or 8 meV in the second, and that gain is counted. One that runs out of steps may have up to 50 meV left. The size correction (after Kumagai and Oba) uses a static permittivity of 10.1 to 10.4 by axis.", "VASP then ran HSE06 on five of the defect's structures and on the perfect cell, with the atoms held. Those are the states that were stable in r²SCAN or might become so, with any other spin that lay lowest in PBEsol but that neither of the two could hold, and the hybrid hasn't tested any other charge. The valence-band top is the perfect cell's highest level, moved by r²SCAN's step from its k-point to the true top, and the gap of 6.8 eV is HSE06's by our DFT code.", "Where Zr has a partly filled d or f shell, its levels are less sure, since its structures and spins come from semilocal functionals, and a hybrid too can misplace such a shell.", "Each charge's spin was chosen at a k-point that splits degenerate levels, and in PBEsol unless another came close there, so a higher one may be the true one. Only the nearest neighbours are listed, so longer bonds may be left out.", "The remaining notes are on the crystal's structure and ground state.", "The gap in r²SCAN is typically 20 to 30% too narrow, by our tests."], "values": {"host_band_gap_eV": 6.82, "stable_charges": [1, 0, -1, -2, -3], "transition_levels": [{"charges": "+1/0", "above_valence_band_eV": 5.23, "below_conduction_band_eV": 1.59}, {"charges": "0/-1", "above_valence_band_eV": 6.04, "below_conduction_band_eV": 0.79}, {"charges": "-1/-2", "above_valence_band_eV": 6.15, "below_conduction_band_eV": 0.67}, {"charges": "-2/-3", "above_valence_band_eV": 6.31, "below_conduction_band_eV": 0.51}]}, "structure": {"cell": {"a": 12.164, "c": 9.089}, "sites": [["Sr", "18f", 0.042, 0.4725, 0.3045], ["Y", "3a", 0, 0, 0], ["Al", "3b", 0, 0, 0.5], ["B", "18f", 0.0573, 0.1901, 0.244], ["O", "18f", 0.0088, 0.2633, 0.195], ["O", "18f", 0.0312, 0.8701, 0.151], ["O", "18f", 0.0413, 0.1494, 0.3884]], "relaxed_in": "r²SCAN", "starting_structure": "a calculated one from the Materials Cloud three-dimensional crystals database, as copied in the data set Massive Atomic Diversity"}, "ground_state": {"method": "r²SCAN", "program": "our DFT code", "energy_above_hull_meV_per_atom": 0, "magnetic_order": "none"}, "notes_on_the_results": {"notes": ["As the Fermi level rises through the gap, the defect's charge goes from +1 to 0, then −1, then −2, then −3. (+1/0) lies 5.23 eV above the valence-band top and 1.59 eV below the conduction-band bottom. (0/−1) lies 6.04 eV above the valence-band top and 0.79 eV below the conduction-band bottom. (−1/−2) lies 6.15 eV above the valence-band top and 0.67 eV below the conduction-band bottom. (−2/−3) lies 6.31 eV above the valence-band top and 0.51 eV below the conduction-band bottom.", "Counting from the valence-band top, the study from r²SCAN's energies, in the same gap, has (+1/0) at 5.29 eV; (0/−1) at 5.97 eV; (−1/−2) at 6.17 eV; (−2/−3) at 6.23 eV.", "At a charge of +1, it has 6 O at 2.11 Å, where Y had 6 O at 2.26 Å. At a charge of 0, with one unpaired electron and 92% of the atoms' spin on one Zr, it has 6 O at 2.16 to 2.26 Å, where Y had 6 O at 2.26 Å. At a charge of −1, it has 6 O at 2.12 to 2.36 Å and 1 B at 2.38 Å, where Y had 6 O at 2.26 Å, and lies 0.3 Å off the site. At a charge of −2, with one unpaired electron and 91% of the atoms' spin on one Zr, it has 6 O at 2.16 to 2.24 Å, where Y had 6 O at 2.26 Å. At a charge of −3, it has 6 O at 2.11 to 2.34 Å and 1 B at 2.37 Å, where Y had 6 O at 2.26 Å, and lies 0.3 Å off the site.", "The charges −1 and −2 are stable by 0.08 eV at most, which is within this method's error, so they may not all be stable. In the study in r²SCAN, the last electron at a charge of −1, −2 and −3 is bound hardly more deeply, if at all, than one that traps itself in the perfect crystal, which gains 1.00 eV with its self-interaction avoided. So it may belong or pass to the host, and those charges may not be stable. HSE06 often makes so wide a gap too narrow, by a few tenths of an eV or, in the widest, by over 2 eV, so levels may lie further from one edge or both than is given, and one just inside the true gap may be missed."], "on_the_method": {"known_error": "Twenty donors' levels were 0.13 eV from measured ones on average, but the eight deeper than 0.1 eV were 0.3 off and the worst 1.2."}}, "run_times": {"this_property": ["Our DFT code, r²SCAN single point (32 atoms, 3×3×3 k-mesh): 13 s on 4 vCPUs (AMD EPYC).", "Our DFT code, HSE06 single point with band energies (32 atoms, 3×3×3 k-mesh, bands at 1 k-point): 1.7 min on 16 vCPUs (Intel Xeon).", "Our DFT code, r²SCAN single point with band energies (32 atoms, 4×4×4 k-mesh, bands at 4 k-points): 12 s on 16 vCPUs (Intel Xeon).", "Our DFT code, r²SCAN DFPT Γ-point phonons, permittivity and Born charges with their ground state (32 atoms, 3×3×3 k-mesh, further k-points of its own for the field's response): 59 s on 16 vCPUs (AMD EPYC).", "pydefect, finite-size charge corrections, 24 runs: 2 to 3 s each on 4 vCPUs, summing to 54 s.", "Its runs, timed or not, include those on the perfect crystal, and the semilocal search for the defect's structures."]}}